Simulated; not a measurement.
{"formula": "Rb2RhCl4F2", "space_group": "C2/m", "property": "effective masses", "method": {"name": "r²SCAN+rVV10 without spin–orbit coupling or phonons, as the bare bands' conductivity masses, averaged over each edge's carriers at 300 K", "program": "The DFT code and BoltzTraP2 26.3.1"}, "notes": ["A carrier's mass is the harmonic mean over directions.", "The distance to the next band is the least at one k-point, among the states within 0.1 eV of the edge.", "A density-of-states mass is that of one band with both spins which would hold as many carriers.", "The moments are held in their order, which a real crystal may have lost at 300 K. Another order, even of nearly the same energy, can halve or double a heavy mass.", "Coordinates of k are in the reciprocal axes of the conventional cell.", "The remaining notes are on the crystal's structure and ground state.", "Without a U, the gap in r²SCAN+rVV10 of a compound with moments on an open d shell can be several times too narrow.", "r²SCAN+rVV10 can choose the wrong magnetic order, or give one to a crystal that really has none."], "caution": "Some of these results are doubtful; see the notes after them.", "values": {"electron_mass_mₑ": 7.3, "electron_masses_by_direction_mₑ": {"at 2° from a": 4.0, "along b": 7.1, "at 2° from the normal to the ab plane": 50}, "electron_density_of_states_mass_mₑ": 4.3, "effective_density_of_conduction_states_at_300_K_per_cm3": 2.2e+20, "conduction_bottom_at": "zone-boundary point k = (0, 0, 0.5)", "distance_to_the_next_conduction_band_of_its_spin_eV": 1.71, "distance_to_the_conduction_bottom_of_the_other_spin_eV": 1.5, "hole_mass_mₑ": 6.6, "hole_masses_by_direction_mₑ": {"along b": 4.8, "at 4° from a": 5.4, "at 4° from the normal to the ab plane": 17}, "hole_density_of_states_mass_mₑ": 3.9, "effective_density_of_valence_states_at_300_K_per_cm3": 1.9e+20, "valence_top_at": "zone-boundary point k = (1, 0, 0)", "distance_to_the_next_valence_band_of_its_spin_eV": 0.08, "distance_to_the_valence_top_of_the_other_spin_eV": 0.31}, "structure": {"cell": {"a": 11.46, "b": 6.794, "c": 6.889, "beta": 126.46}, "sites": [["Rb", "4i", 0.2491, 0, 0.7062], ["Rh", "2a", 0, 0, 0], ["Cl", "8j", 0.0277, 0.241, 0.791], ["F", "4i", 0.2049, 0, 0.2514]], "relaxed_in": "r²SCAN+rVV10", "starting_structure": "a calculated one from the Alexandria database"}, "ground_state": {"method": "r²SCAN+rVV10", "program": "dft", "energy_above_hull_meV_per_atom": 34, "magnetic_order": "ferromagnetic", "kind_of_order_is_decided_in_this_method": false}, "notes_on_the_results": {"notes": ["HSE06 puts the valence top at zone-boundary point k = (0.5, 0.5, −0.5), so the holes' masses may differ from these.", "The gap of these bands, 0.23 eV, is well under HSE06's, 1.78, so their edges may be other states than the real ones, or have other shapes.", "The remaining notes are on the crystal's structure and ground state.", "The magnetic order is undecided, since the lowest states are too close to rank with confidence.", "The gap depends on the order: in r²SCAN+rVV10 and on the same k-points, another state, with opposed spins and no net moment, has a gap that is 0.12 eV wider.", "The ground state leaves out spin–orbit coupling, which is strong on Rh, and can change or remove the moments, and with them the order and any gap."], "on_the_method": {"known_error": "We have no test on magnets or on bands as narrow as its electrons' and holes', whose masses depend strongly on the functional, and whose real carriers often hop as small polarons."}}, "run_times": {"this_property": ["r²SCAN+rVV10 single point with band energies, 5 runs (9 atoms, 192 k-points, spin-polarised): from 12 s (bands at 76 k-points) to 41 s (bands at 320 k-points) on 16 vCPUs, summing to 2.5 min.", "BoltzTraP2, band interpolation and Boltzmann transport (9 atoms, 5 bands, 345 irreducible k-points): 6 s on 4 vCPUs (Intel Xeon).", "Together these used 41 vCPU-minutes."]}}